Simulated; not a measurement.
{"formula": "V4GaPN2", "space_group": "P-6m2", "property": "magnetic ground state among collinear orders", "method": {"name": "r²SCAN", "program": "dft", "known_error": "On metals of V to Ni other than oxides and halides in our tests, it told rightly whether a magnet has a net moment or is an antiferromagnet in 82 of 96, made strong magnets' net moments 14% too large on average, and gave moments to 13 of 22 that have no magnetic order. Its competing phases and elements may have used any of our builds. Put on one zero, their energies agreed within 0.13 meV per atom in nine of ten, but about one magnetic run in fifty ended in another state."}, "notes": ["The moments are spins alone, and a site's is that within a sphere whose radius is about 0.4 of its atom's shortest bond.", "A label such as V2 counts that element's sites, in the structure's order.", "Plain r²SCAN's moments in the antiferromagnetic metals that we tested were about right where the measured ones are large, but 1 to 2 μB too high where those are about 2 μB or less. Plain r²SCAN also gives moments, small or large, to many metals that have no magnetic order."], "caution": "Some of these results are doubtful; see the notes after them.", "values": {"magnetic_order": "antiferromagnetic", "kind_of_order_is_decided_in_this_method": true, "net_moment_μB_per_formula_unit": 0.0, "site_moments_μB": {"V2": [0.65, -0.65]}, "list_of_orders": [{"order": "the ground state's order (spins opposed in 2/3 of the V2–V2 pairs at 2.99 Å and none at 4.21 Å)", "energy_meV_per_magnetic_atom": -4.7}, {"order": "spins opposed in all of the V1–V2 pairs at 2.72 Å, none of the V2–V2 pairs at 2.99 Å, all of the V1–V1 pairs at 3.35 Å, all of the V1–V2 pairs at 4.04 Å and none of the V2–V2 pairs at 4.21 Å (0.3 to 0.8 μB on V)", "energy_meV_per_magnetic_atom": -4.1}, {"order": "spins opposed in all of the V1–V2 pairs at 2.72 Å, none of the V2–V2 pairs at 2.99 Å, none of the V1–V1 pairs at 3.35 Å, all of the V1–V2 pairs at 4.04 Å and none of the V2–V2 pairs at 4.21 Å (0.3 to 0.7 μB on V)", "energy_meV_per_magnetic_atom": 0}]}, "structure": {"cell": {"a": 2.974, "c": 11.824}, "sites": [["V", "2g", 0, 0, 0.3585], ["V", "2h", "1/3", "2/3", 0.1787], ["Ga", "1a", 0, 0, 0], ["P", "1d", "1/3", "2/3", 0.5], ["N", "2i", "2/3", "1/3", 0.2635]], "relaxed_in": "r²SCAN", "starting_structure": "a calculated one from the Open Quantum Materials Database"}, "ground_state": {"method": "r²SCAN", "program": "dft", "energy_above_hull_meV_per_atom": 101}, "notes_on_the_results": {"notes": ["By their coarse meshes of k-points, the list's energies can be several meV off.", "Spins are opposed in 2/3 of the V2–V2 pairs at 2.97 Å and in none at 4.23 Å. The spins form alternating (100) layers, 2.6 Å apart.", "This is the lowest state found from 18 collinear starts. The list's distances and energies, per magnetic atom, are from rougher runs with fewer k-points, on the structure relaxed from parallel spins. With the two compared states relaxed and with the full k-points, this state lies 9.7 meV per magnetic atom below the state that parallel spins led to. Some spins of a parallel start turned over by themselves, so there is no relaxed parallel state to compare with. The list leaves out further states, from +8.3 up. The atoms that count as magnetic here are half of the V.", "In its magnetic order, a distortion shifts atoms by up to 0.01 Å, which is averaged out in the structure that is given."]}}